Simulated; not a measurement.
{"formula": "BaSrAu2In2", "space_group": "P-3m1", "property": "plasma frequency and Fermi velocity", "method": {"name": "r²SCAN", "program": "The DFT code and BoltzTraP2 26.3.1", "known_error": "In our tests on 28 metals, its plasma frequencies missed the measured ones by 13% in the median and were mostly too high, most of all in the magnets Fe and FeSn, at 1.7 and 2.6 times the measured."}, "notes": ["BoltzTraP2 interpolated the bands from 348 irreducible k-points. The sums over the Fermi surface are at 300 K, without spin–orbit coupling. The plasma frequency is Drude's, unscreened. All electrons are taken to have one mean free path λ, which isn't calculated. Correlations that make electrons heavier are left out."], "structure": {"cell": {"a": 4.886, "c": 8.472}, "sites": [["Ba", "1a", 0, 0, 0], ["Sr", "1b", 0, 0, 0.5], ["Au", "2d", "1/3", "2/3", 0.2771], ["In", "2d", "1/3", "2/3", 0.7261]], "relaxed_in": "r²SCAN", "starting_structure": "a calculated one from the Alexandria database"}, "values": {"plasma_frequency_eV": 4.33, "rms_fermi_velocity_1e5_m_per_s": 5.02, "resistivity_times_mean_free_path_1e-16_ohm_m2": 14.9, "lowest_plasma_frequency_eV": 3.13, "highest_plasma_frequency_eV": 4.82, "resistivity_times_mean_free_path_along_best_axis_1e-16_ohm_m2": 12.9, "resistivity_times_mean_free_path_along_worst_axis_1e-16_ohm_m2": 21.5}, "ground_state": {"method": "r²SCAN", "program": "dft", "energy_above_hull_meV_per_atom": 56, "magnetic_order": "none"}, "notes_on_the_results": {"notes": ["The plasma frequency is 4.82 eV in the ab plane and 3.13 along c, with a root mean square of 4.33. On their own k-mesh, these sums have 0.83 states per eV and atom at the Fermi level.", "The resistivity times λ is 12.9 × 10⁻¹⁶ Ω m² in the ab plane and 21.5 along c, with a harmonic mean of 14.9."]}, "run_times": {"this_property": ["r²SCAN single point with band energies, 2 runs (6 atoms, 320 k-points): 14 s (bands at 54 k-points) and 17 s (bands at 161 k-points) on 4 vCPUs (AMD EPYC).", "r²SCAN single point with band energies, 3 runs (6 atoms, 320 k-points): from 9 s to 12 s (both of those: bands at 320 k-points) on 16 vCPUs (AMD EPYC), summing to 30 s.", "BoltzTraP2, band interpolation and Boltzmann transport, 3 runs (6 atoms, 5 bands): from 6 s (54 irreducible k-points) to 9 s (348 irreducible k-points) on 4 vCPUs (Intel Xeon), summing to 23 s.", "Together these used 12 vCPU-minutes."]}}